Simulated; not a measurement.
{"material": "amorphous Si₀.₈Al₀.₂O₁.₉ on monolayer WS₂", "family": "amorphous insulators on monolayer channels", "design": {"channel": "WS2", "host": "Si", "guest": "Al", "share": 0.2, "nitrogen": 0}, "what": "one cell of amorphous Si₀.₈Al₀.₂O₁.₉", "formula": "Al8O76Si32", "method": "Quenched from the melt with the learned potential PET-MAD, which also gave the vibrations, and relaxed with its cell in r²SCAN (our DFT code). The gap with vibrations is from one snapshot, so its difference from the gap at rest is noisy. A gap is at Γ. It passes over one filled level for every 20 anions, and up to as many empty ones that are spread over fewer than ten atoms. The optical permittivity is from r²SCAN in VASP.", "check_against_measurements": {"summary": "This method failed its check, against 20 barriers for holes by photoemission on MoS₂ and WS₂ of one or more layers. A change of insulator was 1.31 eV off (root mean square), where 0.5 was allowed and predicting no change gives 1.28. The values were 1.0 eV off, and the worst, one each of TiO₂ and ZnO, 2.5 eV. Three changes of channel on silica were 0.95 eV off, against 0.57. Six conduction edges by internal photoemission were from 0.4 eV too low to 1.4 eV too high. These figures are from before hydrogen was tethered to the anions in the melt. The channel's gap, which the barrier for electrons subtracts, is unchecked, as are the density, the permittivity and the bonds.", "properties": {}}, "caveats": ["By our own rule, a cell is partly crystallised if its cations' strongest Bragg peak is over half a perfect crystal's. Glassy ones have 0.15 to 0.4 of it, and some lie between.", "The hybrid's gaps of these glasses can miss those of real films by about 2 eV either way. Silica's is 9.9 eV against a measured 8.9 (Afanas'ev and Stesmans, 2000)."], "quench_ps": 13.8, "partly_crystallised": false, "density_g_cm3": 2.086, "optical_permittivity_zz": 2.077, "gap_ev": {"r2scan": 5.03, "hse06": 6.123, "dielectric_dependent_pbe0": 9.3, "dielectric_dependent_pbe0_with_vibrations": 8.807}, "cations": {"Al": {"anions_around": 4.125, "median_bond_angstrom": 1.761}, "Si": {"anions_around": 4.031, "median_bond_angstrom": 1.617}}, "largest_force_left_ev_angstrom": 0.042, "structure_from_learned_potential": {"lattice_angstrom": [[12.317, 0.0, 0.0], [0.0, 12.317, 0.0], [0.0, 0.0, 12.317]], "sites_fractional": [["O", 0.2243, 0.6996, 0.5928], ["Al", 0.4174, 0.7641, 0.8342], ["O", 0.639, 0.5693, 0.6662], ["O", 0.6449, 0.0888, 0.5213], ["Si", 0.1571, 0.33, 0.8849], ["O", 0.7997, 0.9877, 0.9415], ["Si", 0.945, 0.731, 0.9961], ["O", 0.9992, 0.8982, 0.5361], ["Si", 0.5057, 0.5912, 0.9723], ["O", 0.3218, 0.2834, 0.6277], ["O", 0.0912, 0.8155, 0.7077], ["Si", 0.723, 0.6668, 0.9123], ["O", 0.3291, 0.2255, 0.1737], ["Si", 0.4731, 0.7373, 0.3448], ["O", 0.9286, 0.4068, 0.8005], ["O", 0.5798, 0.7852, 0.4023], ["Si", 0.1566, 0.4539, 0.4455], ["Si", 0.4345, 0.3442, 0.5936], ["O", 0.741, 0.2332, 0.6496], ["Si", 0.1724, 0.8265, 0.2655], ["O", 0.9064, 0.3197, 0.5357], ["O", 0.5826, 0.051, 0.9646], ["O", 0.3777, 0.7135, 0.4352], ["O", 0.1368, 0.4596, 0.8901], ["O", 0.4804, 0.5305, 0.0867], ["Si", 0.756, 0.0429, 0.465], ["O", 0.2063, 0.576, 0.4199], ["O", 0.0602, 0.1724, 0.3366], ["Si", 0.2542, 0.6889, 0.4673], ["O", 0.6871, 0.2798, 0.4569], ["O", 0.6391, 0.7875, 0.6056], ["Si", 0.9072, 0.4256, 0.4587], ["O", 0.4944, 0.684, 0.737], ["O", 0.1362, 0.2205, 0.5469], ["O", 0.5291, 0.5044, 0.8776], ["O", 0.301, 0.5824, 0.193], ["O", 0.2064, 0.3557, 0.3784], ["Si", 0.681, 0.8004, 0.4828], ["Si", 0.3871, 0.9291, 0.1931], ["O", 0.9533, 0.4427, 0.0392], ["O", 0.442, 0.3844, 0.4683], ["Si", 0.6226, 0.6952, 0.6957], ["Si", 0.0273, 0.4273, 0.1431], ["O", 0.4073, 0.6714, 0.9411], ["Al", 0.2268, 0.2791, 0.1001], ["Al", 0.1727, 0.2161, 0.4079], ["Si", 0.7864, 0.1322, 0.2246], ["O", 0.9933, 0.62, 0.9224], ["O", 0.0525, 0.5486, 0.2052], ["O", 0.8962, 0.8891, 0.74], ["O", 0.1359, 0.3102, 0.7453], ["Al", 0.0362, 0.8324, 0.4221], ["O", 0.619, 0.6612, 0.9898], ["O", 0.968, 0.7007, 0.391], ["Si", 0.9909, 0.2948, 0.7855], ["Al", 0.0039, 0.6862, 0.2424], ["O", 0.7493, 0.912, 0.4741], ["O", 0.1734, 0.6208, 0.0236], ["O", 0.9363, 0.7092, 0.1231], ["O", 0.8571, 0.1031, 0.5295], ["Al", 0.9053, 0.4893, 0.9147], ["Si", 0.1273, 0.5884, 0.9059], ["O", 0.1084, 0.2079, 0.1242], ["Si", 0.1947, 0.3094, 0.6189], ["Si", 0.2002, 0.7442, 0.7168], ["O", 0.4105, 0.4263, 0.2614], ["O", 0.9245, 0.7206, 0.6045], ["O", 0.6978, 0.7274, 0.7983], ["O", 0.164, 0.4259, 0.1207], ["O", 0.2544, 0.9065, 0.2098], ["O", 0.4927, 0.6253, 0.2804], ["O", 0.4351, 0.8275, 0.2596], ["O", 0.5302, 0.2543, 0.6106], ["Si", 0.4838, 0.3595, 0.346], ["Si", 0.8625, 0.2138, 0.6016], ["O", 0.2852, 0.1413, 0.3719], ["O", 0.1479, 0.7087, 0.2103], ["O", 0.7706, 0.066, 0.3374], ["O", 0.3013, 0.8041, 0.7659], ["O", 0.9119, 0.1396, 0.1891], ["Si", 0.5233, 0.9309, 0.9844], ["O", 0.8204, 0.4132, 0.3609], ["Si", 0.9746, 0.8365, 0.651], ["Al", 0.8765, 0.89, 0.8797], ["O", 0.171, 0.6429, 0.7983], ["Si", 0.0197, 0.2079, 0.2195], ["O", 0.9838, 0.3386, 0.2247], ["Si", 0.8809, 0.6619, 0.4962], ["O", 0.4187, 0.9258, 0.067], ["O", 0.0467, 0.8647, 0.2834], ["O", 0.1726, 0.433, 0.5761], ["O", 0.8206, 0.754, 0.9497], ["Si", 0.1813, 0.5742, 0.1469], ["O", 0.4917, 0.8748, 0.8734], ["O", 0.7379, 0.2532, 0.2455], ["Si", 0.3732, 0.1612, 0.2784], ["O", 0.9954, 0.8403, 0.949], ["O", 0.9424, 0.2048, 0.7075], ["O", 0.7829, 0.5519, 0.9078], ["O", 0.4392, 0.4467, 0.6706], ["Si", 0.6963, 0.0038, 0.0199], ["O", 0.0427, 0.2629, 0.9027], ["O", 0.7665, 0.7049, 0.4527], ["Al", 0.522, 0.5295, 0.7409], ["O", 0.4774, 0.2307, 0.3244], ["O", 0.0273, 0.4573, 0.4178], ["Si", 0.6433, 0.2147, 0.5621], ["O", 0.2521, 0.29, 0.9586], ["O", 0.4212, 0.0422, 0.245], ["O", 0.1853, 0.7935, 0.4026], ["Si", 0.4261, 0.5413, 0.2036], ["O", 0.6056, 0.406, 0.3196], ["O", 0.8735, 0.5359, 0.5224], ["Si", 0.7141, 0.3373, 0.3425], ["O", 0.7246, 0.0721, 0.1279], ["O", 0.6352, 0.8867, 0.0481]]}, "structure_after_r2scan": {"lattice_angstrom": [[12.504, -0.336, 0.391], [-0.336, 12.228, -0.084], [0.391, -0.084, 12.156]], "sites_fractional": [["O", 0.236, 0.7034, 0.5922], ["Al", 0.4222, 0.7501, 0.8389], ["O", 0.6404, 0.5587, 0.6612], ["O", 0.633, 0.0775, 0.5265], ["Si", 0.1383, 0.3253, 0.8777], ["O", 0.8204, 0.997, 0.9463], ["Si", 0.9441, 0.7305, 0.0008], ["O", 0.0225, 0.9072, 0.5407], ["Si", 0.5082, 0.5825, 0.9762], ["O", 0.3056, 0.2739, 0.6298], ["O", 0.1068, 0.82, 0.7094], ["Si", 0.7264, 0.6633, 0.9156], ["O", 0.3243, 0.2545, 0.1546], ["Si", 0.4821, 0.7621, 0.3373], ["O", 0.9166, 0.399, 0.8079], ["O", 0.5928, 0.7697, 0.3985], ["Si", 0.1549, 0.4544, 0.4425], ["Si", 0.4259, 0.3287, 0.6039], ["O", 0.7219, 0.2279, 0.6548], ["Si", 0.1855, 0.8224, 0.2633], ["O", 0.8965, 0.3226, 0.5479], ["O", 0.6023, 0.043, 0.9519], ["O", 0.3826, 0.7248, 0.4255], ["O", 0.1199, 0.4551, 0.8863], ["O", 0.4777, 0.5169, 0.0902], ["Si", 0.7448, 0.0406, 0.4639], ["O", 0.2105, 0.5777, 0.4179], ["O", 0.0521, 0.1647, 0.3311], ["Si", 0.2605, 0.6925, 0.4633], ["O", 0.6724, 0.2746, 0.4614], ["O", 0.6398, 0.7797, 0.6082], ["Si", 0.9049, 0.4284, 0.4701], ["O", 0.4995, 0.668, 0.7422], ["O", 0.1276, 0.2164, 0.5364], ["O", 0.5366, 0.4955, 0.8808], ["O", 0.2938, 0.5698, 0.1867], ["O", 0.1971, 0.3586, 0.3649], ["Si", 0.6861, 0.7923, 0.4827], ["Si", 0.4062, 0.9438, 0.1935], ["O", 0.9411, 0.4378, 0.0477], ["O", 0.4457, 0.3748, 0.4803], ["Si", 0.6278, 0.6843, 0.6979], ["Si", 0.018, 0.4253, 0.1446], ["O", 0.4117, 0.6584, 0.9488], ["Al", 0.2176, 0.2857, 0.0851], ["Al", 0.1639, 0.217, 0.394], ["Si", 0.7789, 0.1365, 0.2238], ["O", 0.9902, 0.6173, 0.9291], ["O", 0.0476, 0.5484, 0.2047], ["O", 0.9168, 0.8957, 0.7483], ["O", 0.1157, 0.3046, 0.7388], ["Al", 0.0489, 0.8347, 0.4247], ["O", 0.6185, 0.6598, 0.9943], ["O", 0.9748, 0.7029, 0.3938], ["Si", 0.9732, 0.2868, 0.7884], ["Al", 0.0079, 0.6888, 0.2423], ["O", 0.7498, 0.9097, 0.4711], ["O", 0.1741, 0.619, 0.016], ["O", 0.9355, 0.7098, 0.1302], ["O", 0.8426, 0.1061, 0.5258], ["Al", 0.8972, 0.4838, 0.9241], ["Si", 0.12, 0.5849, 0.9036], ["O", 0.1038, 0.2043, 0.1173], ["Si", 0.1847, 0.3037, 0.6126], ["Si", 0.2077, 0.7444, 0.7189], ["O", 0.4215, 0.4702, 0.2997], ["O", 0.9354, 0.7283, 0.6081], ["O", 0.7056, 0.7147, 0.7969], ["O", 0.1525, 0.4257, 0.1105], ["O", 0.2794, 0.8971, 0.2116], ["O", 0.4782, 0.672, 0.24], ["O", 0.4657, 0.8807, 0.2868], ["O", 0.5125, 0.2355, 0.6179], ["Si", 0.4875, 0.3776, 0.3524], ["Si", 0.8447, 0.2123, 0.6073], ["O", 0.2784, 0.153, 0.3496], ["O", 0.1537, 0.7064, 0.2038], ["O", 0.7532, 0.0667, 0.335], ["O", 0.31, 0.7923, 0.7765], ["O", 0.9045, 0.1355, 0.1868], ["Si", 0.5426, 0.9203, 0.9773], ["O", 0.8212, 0.4144, 0.3742], ["Si", 0.9943, 0.8428, 0.6562], ["Al", 0.8936, 0.8945, 0.8892], ["O", 0.1629, 0.6381, 0.791], ["Si", 0.0136, 0.2027, 0.2167], ["O", 0.9806, 0.3328, 0.2298], ["Si", 0.8864, 0.6655, 0.5039], ["O", 0.4417, 0.9125, 0.0691], ["O", 0.0641, 0.8641, 0.2831], ["O", 0.1751, 0.4289, 0.5715], ["O", 0.8255, 0.7535, 0.9519], ["Si", 0.1786, 0.5713, 0.1402], ["O", 0.5077, 0.8597, 0.8689], ["O", 0.7399, 0.2591, 0.2494], ["Si", 0.367, 0.186, 0.2534], ["O", 0.0023, 0.8412, 0.9555], ["O", 0.9184, 0.1967, 0.712], ["O", 0.7818, 0.5491, 0.9185], ["O", 0.435, 0.4274, 0.6884], ["Si", 0.708, 0.0071, 0.0155], ["O", 0.0234, 0.255, 0.9033], ["O", 0.7764, 0.7033, 0.4599], ["Al", 0.5244, 0.5155, 0.7437], ["O", 0.4688, 0.2579, 0.2995], ["O", 0.0269, 0.4594, 0.4268], ["Si", 0.6283, 0.2045, 0.5682], ["O", 0.2361, 0.2904, 0.9397], ["O", 0.4177, 0.0723, 0.209], ["O", 0.192, 0.7904, 0.4005], ["Si", 0.4201, 0.5564, 0.2032], ["O", 0.6142, 0.4157, 0.3295], ["O", 0.8743, 0.5398, 0.5357], ["Si", 0.7126, 0.3407, 0.3514], ["O", 0.7161, 0.0816, 0.125], ["O", 0.65, 0.8838, 0.0398]]}, "run_times": ["r²SCAN and HSE06 on the channel in our DFT code, 2 runs (3 to 12 atoms): 22 to 28 s each on 16 vCPUs (AMD EPYC, Intel Xeon).", "melt, quench and vibrations of the glass with PET-MAD, 6 runs (116 atoms): 2,184 to 2,346 s each on 4 vCPUs (AMD EPYC).", "r²SCAN relaxation of the glass in our DFT code, 6 runs (116 atoms): 107 to 225 s each on 16 vCPUs (AMD EPYC, Intel Xeon).", "levels of the glass in our DFT code, once with HSE06 and twice with dielectric-dependent PBE0, 6 runs (116 atoms): 189 to 423 s each on 16 vCPUs (AMD EPYC).", "melt and quench of the film with PET-MAD, 16 runs (128 atoms): 1,757 to 4,243 s each on 4 vCPUs (AMD EPYC).", "relaxation of the sheet on the film with PET-MAD and D3, 16 runs (164 atoms): 246 to 964 s each on 4 vCPUs (AMD EPYC, Intel Xeon).", "r²SCAN+rVV10 relaxation of the stack in our DFT code, 16 runs (164 atoms): 51 to 255 s each on 16 vCPUs (AMD EPYC, Intel Xeon)."]}